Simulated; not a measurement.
{"formula": "Ag3Au4Zn2", "space_group": "C2/m", "property": "relaxed structure and formation energy", "method": {"name": "r²SCAN", "program": "dft", "known_error": "On alloys and other crystals with few anions or none in our tests, it missed measured formation enthalpies by 0.05 eV per atom and volumes by 1.5% on average. Its competing phases and elements may have used any of our builds. Put on one zero, their energies agreed within 0.13 meV per atom in nine of ten, but about one magnetic run in fifty ended in another state."}, "notes": ["A learned potential took the relaxation's first steps, and DFT finished it. No distortion of lower symmetry was looked for, except any that an order of spins or orbitals brings, so the crystal may be unstable against one.", "The values with spin–orbit coupling rest on a further run, with no atom moved. All the others leave it out.", "The hull is built from a list of measured and predicted phases of these elements, in the same method. Most of those were relaxed by a learned potential and then loosely by DFT, which in a few left the potential's cell as it was.", "In our tests the cohesive energies of 22 transition metals missed by 0.4 eV per atom on average, and a compound carries its elements' errors in proportion.", "The states at the Fermi level are averaged over about 0.1 eV.", "A label such as Ag1 counts that element's sites, in the structure's order.", "The formation energy is relative to fcc Ag, fcc Au and hcp Zn.", "Our list of phases has no other structure of this formula, so none was compared."], "values": {"formation_energy_eV_per_atom": -0.119, "energy_above_hull_meV_per_atom": 29, "cohesive_energy_eV_per_atom": 2.92, "band_gap_eV": 0.0, "states_at_fermi_level_per_eV_per_atom": 0.24, "unenhanced_sommerfeld_coefficient_mJ_per_K2_per_mol_of_atoms": 0.56, "density_g_per_cm3": 13.75, "volume_Å3_per_atom": 16.67, "magnetic_order": "none", "formation_energy_with_spin_orbit_eV_per_atom": -0.122, "band_gap_with_spin_orbit_eV": 0.0, "states_at_fermi_level_with_spin_orbit_per_eV_per_atom": 0.24, "dimensions_of_bonding": 3, "is_polar": false, "nearest_neighbours_Å": {"Au–Zn": 2.72, "Ag–Ag": 2.81, "Ag–Au": 2.82}, "neighbours": {"Ag1": "8 Au (2 at 2.82, 2 at 2.85 and 4 at 2.86 Å) and 4 Zn at 2.92 Å [cuboctahedron]", "Ag2": "3 Ag (2 at 2.81 and 1 at 2.86 Å), 6 Au (2 at 2.88 and 4 at 2.89 Å) and 3 Zn at 2.89 Å [cuboctahedron]", "Au1": "3 Zn (2 at 2.73 and 1 at 2.94 Å), 6 Ag (1 at 2.82, 2 at 2.88 and 3 at 2.89 Å) and 3 Au (2 at 2.89 and 1 at 3.12 Å) [cuboctahedron]", "Au2": "4 Zn (2 at 2.72, 1 at 2.98 and 1 at 3.02 Å), 4 Ag (1 at 2.85, 2 at 2.86 and 1 at 2.89 Å) and 4 Au (2 at 2.88 and 2 at 2.89 Å) [cuboctahedron]", "Zn": "7 Au at 2.72 to 3.02 Å and 5 Ag (3 at 2.89 and 2 at 2.92 Å) [cuboctahedron]"}, "shortest_distances_of_other_pairs_Å": {"Zn–Zn": 3.92}, "lowest_mixture_of_other_formulas": [{"formula": "AgAu2Zn", "space_group": "P4/mmm", "share_of_atoms": 0.741, "formation_energy_eV_per_atom": -0.162, "structure_is_by_analogy": true}, {"formula": "Ag3Au", "space_group": "Pm-3m", "share_of_atoms": 0.148, "formation_energy_eV_per_atom": -0.059, "structure_is_from": "the Materials Project"}, {"formula": "AgAuZn", "space_group": "P6_3/mmc", "share_of_atoms": 0.111, "formation_energy_eV_per_atom": -0.169, "structure_is_by_analogy": true}], "energy_above_that_mixture_meV_per_atom": 29}, "structure": {"cell": {"a": 9.051, "b": 3.923, "c": 8.756, "beta": 105.19}, "sites": [["Ag", "2a", 0, 0, 0], ["Ag", "4i", 0.3366, 0, 0.4474], ["Au", "4i", 0.008, 0, 0.3242], ["Au", "4i", 0.3252, 0, 0.1145], ["Zn", "4i", 0.3289, 0, 0.7756]], "relaxed_in": "r²SCAN", "before_relaxation": {"source": "a calculated one from the Alexandria database", "space_group": "C2/m", "cell": {"a": 9.1, "b": 3.952, "c": 8.966, "beta": 105.74}, "sites": [["Ag", "2a", 0, 0, 0], ["Ag", "4i", 0.3368, 0, 0.4469], ["Au", "4i", 0.0074, 0, 0.3237], ["Au", "4i", 0.3255, 0, 0.1148], ["Zn", "4i", 0.3301, 0, 0.7749]]}}, "notes_on_the_results": {"notes": ["The relaxed crystal is itself among the listed phases, one from Alexandria.", "No lower state came from starting with parallel spins."]}, "run_times": {"relaxation_and_ground_state": ["The learned potential PET-MAD, first guess at the structure, which DFT may not use (9 atoms): 13 s on 4 vCPUs (Intel Xeon).", "r²SCAN single point, 2 runs (9 atoms): 13 s (240 k-points, light settings) and 14 s (72 k-points, spin-polarised) on 4 vCPUs (AMD EPYC).", "r²SCAN single point, 3 runs (9 atoms): from 8 s (240 k-points, spin-polarised, light settings) to 17 s (640 k-points) on 16 vCPUs (AMD EPYC), summing to 36 s.", "r²SCAN relaxation, 2 runs (9 atoms): 15 s (288 k-points, 6 steps) and 25 s (640 k-points, 5 steps) on 16 vCPUs (AMD EPYC).", "r²SCAN single point with band energies (9 atoms, 300 k-points, bands at 390 k-points): 19 s on 16 vCPUs (Intel Xeon).", "r²SCAN single point with density of states (9 atoms, 144 k-points, 1,152-point k-mesh for the density of states): 15 s on 16 vCPUs (AMD EPYC).", "r²SCAN+SOC single point with density of states (9 atoms, 144 k-points, 1,152-point k-mesh for the density of states): 44 s on 16 vCPUs (AMD EPYC).", "Together these used 44 vCPU-minutes."]}}